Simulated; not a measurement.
{"formula": "Ca2FeGaO5", "space_group": "Pnma", "property": "lattice thermal conductivity", "of": {"temperature_K": 600}, "method": {"name": "the phonons' Boltzmann equation with three-phonon, four-phonon and isotope scattering but none by spins, and wave-like tunnelling between branches, on forces from r²SCAN+U", "program": "The DFT code, phono3py 4.13 and FourPhonon 1.3, with our own scripts for the force constants", "known_error": "In our test of r²SCAN near 300 K on 7 crystals with such strongly damped phonons, it was typically a factor of 1.4 from the measured value, and mostly too low. None of those was a metal or a magnet, or held hydrogen."}, "notes": ["The crystal is taken as perfectly ordered, and any mixing of its elements on one kind of site, as in a solid solution, would usually lower the conductivity, and greatly if their masses differ widely.", "The conductivity is a mean over directions, for the perfect lattice as it is at 0 K, whether or not that survives to this temperature.", "The force constants were fitted to the forces in 40 randomly displaced supercells, with Born charges found by perturbation theory with PBEsol+U, on the crystal as relaxed in that, with a U of 3.5 eV on Fe.", "The forces are those of the antiferromagnetic state that was calculated, at 0 K. Heat that the spins carry is left out, and so is their scattering of phonons. That scattering would lower the lattice's part, above all where the spins are disordered. In our test at 300 K, MnF₂, MnO and MnTe, and NiO and Fe₂O₃ with a U, came out at 0.7 to 1.4 times their measured conductivities, but Cr₂O₃ at 3.4 times.", "The strongest bonds set the cubic forces' share, which says little of a loosely held atom.", "The carriers' medians are weighted by the heat that each mode carries, and that of the free path needn't be the product of the other two. These medians follow whichever modes still carry the heat, so more scattering can raise them.", "Branches are counted from the lowest at each wavevector.", "The phonons' mesh has 147 wavevectors, and a listed mode's share of the heat is that of all its equivalent wavevectors together. The modes nearest Γ also stand for the longer waves that the mesh misses, so their shares, and those of the lowest frequencies, depend on the mesh.", "Tunnelling between branches is in the conductivity, and is left out of the shares of the heat and of the medians.", "An element's sites are numbered in the order in which the structure lists them.", "The heat capacity and the diffusivity too are the vibrations' alone.", "Wavevectors q are in the reciprocal axes of the conventional cell.", "The remaining notes are on the crystal's structure and ground state.", "In our tests on oxides, the gap in r²SCAN with a U missed measured ones by 0.5 eV on average, and was about as often too wide as too narrow.", "r²SCAN+U can choose the wrong magnetic order, or give one to a crystal that really has none."], "caution": "Some of these results are doubtful; see the notes after them.", "structure": {"cell": {"a": 5.41, "b": 14.592, "c": 5.62}, "sites": [["Ca", "8d", 0.0225, 0.1087, 0.4745], ["Fe", "4a", 0, 0, 0], ["Ga", "4c", 0.0472, 0.25, 0.932], ["O", "4c", 0.3923, 0.25, 0.8697], ["O", "8d", 0.0331, 0.6427, 0.9227], ["O", "8d", 0.2338, 0.5166, 0.2667]], "relaxed_in": "r²SCAN+U (U = 2.5 eV on Fe)", "starting_structure": "a calculated one from the Materials Project"}, "values": {"conductivity_W_per_m_K": 2.2, "conductivity_by_axis_W_per_m_K": {"a": 2.0, "b": 2.3, "c": 2.2}, "isotopically_pure_conductivity_W_per_m_K": 2.2, "conductivity_in_100_nm_grains_W_per_m_K": 2.0, "conductivity_by_axis_within_one_100_nm_grain_W_per_m_K": {"a": 1.9, "b": 2.0, "c": 2.0}, "frequency_below_which_heat_is_carried_in_100_nm_grains_cm-1": {"50%": 75, "90%": 383}, "percent_of_heat_by_the_lowest_three_branches_in_100_nm_grains": 49, "lattice_thermal_diffusivity_mm2_per_s": 0.69, "isochoric_heat_capacity_MJ_per_m3_K": 3.15, "heat_carriers": {"median_free_path_nm": 9.6, "median_speed_km_per_s": 3.6, "median_lifetime_ps": 2.4, "percent_of_heat_capacity_that_carries_half_the_heat": 0.43}, "frequency_below_which_heat_is_carried_cm-1": {"50%": 64, "90%": 338}, "percent_of_heat_by_frequency_cm-1": {"0 to 100": 71, "100 to 200": 12, "200 to 300": 6, "300 to 400": 4, "400 to 500": 2, "500 to 600": 3, "over 600": 3}, "percent_of_heat_by_branch": {"1": 18, "2": 27, "3": 12, "4": 6, "5": 8, "6": 1, "7 to 108": 28}, "modes_that_carry_the_most_heat": [{"branch": 2, "at": "q = (0, 0, 1/7)", "equivalent_wavevectors": 2, "frequency_cm-1": 35, "speed_km_per_s": 4.0, "lifetime_ps": 16, "percent_of_heat": 4.9}, {"branch": 2, "at": "q = (0, 1/3, 0)", "equivalent_wavevectors": 2, "frequency_cm-1": 31, "speed_km_per_s": 4.0, "lifetime_ps": 16, "percent_of_heat": 4.8}, {"branch": 3, "at": "q = (0, 1/3, 0)", "equivalent_wavevectors": 2, "frequency_cm-1": 53, "speed_km_per_s": 6.8, "lifetime_ps": 4.6, "percent_of_heat": 3.9}, {"branch": 1, "at": "q = (0, 1/3, 0)", "equivalent_wavevectors": 2, "frequency_cm-1": 30, "speed_km_per_s": 3.9, "lifetime_ps": 14, "percent_of_heat": 3.7}, {"branch": 2, "at": "q = (1/7, 1/3, 0)", "equivalent_wavevectors": 4, "frequency_cm-1": 45, "speed_km_per_s": 3.7, "lifetime_ps": 6.9, "percent_of_heat": 3.3}, {"branch": 1, "at": "q = (0, 0, 1/7)", "equivalent_wavevectors": 2, "frequency_cm-1": 31, "speed_km_per_s": 3.6, "lifetime_ps": 13, "percent_of_heat": 3.2}, {"branch": 2, "at": "q = (1/7, 0, 0)", "equivalent_wavevectors": 2, "frequency_cm-1": 34, "speed_km_per_s": 3.6, "lifetime_ps": 11, "percent_of_heat": 3.1}, {"branch": 1, "at": "q = (1/7, 0, 0)", "equivalent_wavevectors": 2, "frequency_cm-1": 33, "speed_km_per_s": 3.6, "lifetime_ps": 10, "percent_of_heat": 2.9}], "heat_capacity_weighted_anharmonic_linewidth_percent_of_frequency": 7.7, "cubic_forces_at_classical_thermal_displacements_percent_of_harmonic": 24, "four_phonon_percent_of_heat_carrying_phonons_scattering": 13, "tunnelling_percent_of_conductivity": 44}, "ground_state": {"method": "r²SCAN+U", "program": "dft", "energy_above_hull_meV_per_atom": 0, "magnetic_order": "antiferromagnetic"}, "notes_on_the_results": {"notes": ["The conductivity would be 9% higher without four-phonon scattering, and unchanged in the relaxation-time approximation.", "Our own correction for the longest sound waves, which phono3py's mesh samples poorly, gives 11% of the conductivity.", "The grains' walls are taken to scatter every phonon. The conductivity in grains includes 0.96 W/(m K) of tunnelling, which was calculated again with the walls' scattering added to the modes' widths. The values by axis within one grain include tunnelling.", "Tunnelling isn't calculated again for the mean values without four-phonon scattering and with one isotope of each element, but is held at 0.96 W/(m K).", "By the fitted force constants, the lowest optical mode at Γ is 75 cm⁻¹, moving the atoms mostly along a, with 45% of its kinetic energy on Ca, 32% on Fe and 23% on O (17% on O3); and the lowest mode of the waves that double the cell, at q = (0, 1/2, 0), is 44 cm⁻¹, moving the atoms mostly along a, with 31% of its kinetic energy on Ca, 27% on O (12% on O3), 21% on Fe and 21% on Ga. A mode can be low because its atoms are heavy, so these shares needn't show which atom is held most loosely.", "At 600 K its phonons are strongly damped. Heat then also shifts their frequencies, which is left out, and can change the value by a third or more.", "A separate calculation of its harmonic spectrum, by frozen waves, found no imaginary mode at its own wavevectors."]}, "run_times": {"this_property": ["Drawing of randomly displaced supercells: 3 s on 4 vCPUs (AMD EPYC).", "r²SCAN+U single point, 44 runs (spin-polarised): from 20 s (108 atoms, 2 k-points) to 3.0 min (180 atoms, 6 k-points) on 16 vCPUs (AMD EPYC), summing to 43 min.", "PBEsol+U single point (36 atoms, 24 k-points, spin-polarised): 30 s on 4 vCPUs (AMD EPYC).", "PBEsol+U single point (36 atoms, 100 k-points, spin-polarised): 26 s on 16 vCPUs (AMD EPYC).", "PBEsol+U relaxation (36 atoms, 24 k-points, spin-polarised, 5 steps): 19 s on 16 vCPUs (AMD EPYC).", "PBEsol+U single point with band energies, 3 runs (36 atoms, 100 k-points, spin-polarised): from 37 s (bands at 15 k-points) to 59 s (bands at 56 k-points) on 16 vCPUs (AMD EPYC), summing to 2.4 min.", "PBEsol+U DFPT permittivity and Born charges with their ground state (36 atoms, 32 k-points, 256-point k-mesh for the field's response in a reduced basis, spin-polarised): 11 min on 32 vCPUs (AMD EPYC).", "phono3py and FourPhonon, phonon Boltzmann transport with three-phonon scattering and randomly sampled four-phonon processes, after a fit of force constants to given forces (36 atoms, 147 three-phonon q-points): 8.3 min on 16 vCPUs (AMD EPYC).", "Together these used 20 vCPU-hours."]}}